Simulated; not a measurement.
{"formula": "RbK2GdF6", "space_group": "C2/m", "property": "band gap", "method": {"name": "HSE06, without phonons or spin–orbit coupling", "program": "dft", "known_error": "In our tests on 19 halides to which it gave over 6 eV, HSE06 was 2 eV narrower than the measured gap on average."}, "notes": ["HSE06 with spin–orbit coupling isn't set up here for magnets.", "Coordinates of k are in the reciprocal axes of the conventional cell.", "The remaining notes are on the crystal's structure and ground state.", "r²SCAN can choose the wrong magnetic order, or give one to a crystal that really has none."], "caution": "The crystal's structure or ground state is in some doubt; see the notes after the results.", "values": {"band_gap_eV": 7.85, "gap_type": "direct", "valence_top_at": "Γ", "conduction_bottom_at": "Γ", "least_direct_gap_eV": 7.85, "band_gap_with_spin_orbit_eV": null}, "structure": {"cell": {"a": 11.291, "b": 6.633, "c": 6.584, "beta": 123.82}, "sites": [["Rb", "2a", 0, 0, 0], ["K", "4i", 0.2471, 0, 0.7111], ["Gd", "2d", 0, 0.5, 0.5], ["F", "4i", 0.2898, 0, 0.143], ["F", "8j", 0.0833, 0.2686, 0.3672]], "relaxed_in": "r²SCAN", "starting_structure": "a calculated one from the Open Quantum Materials Database"}, "ground_state": {"method": "r²SCAN", "program": "dft", "energy_above_hull_meV_per_atom": 54, "band_gap_eV": 6.03, "magnetic_order": "ferromagnetic", "kind_of_order_is_decided_in_this_method": false}, "notes_on_the_results": {"notes": ["Both edges belong to the majority spin.", "The valence bands are as high at the zone-boundary point k = (0.5, 0.5, −0.5), to within 0.01 eV.", "The remaining notes are on the crystal's structure and ground state.", "The magnetic order is undecided, since the lowest states are too close to rank with confidence.", "The gap depends on the order: in r²SCAN and on the same k-points, another state, with opposed spins and no net moment, has a gap that is 0.06 eV wider."]}, "run_times": {"this_property": ["HSE06 single point with band energies (10 atoms, 3×3×3 k-mesh, bands at 6 k-points, spin-polarised): 30 s on 16 vCPUs (Intel Xeon)."]}}